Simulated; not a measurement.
{"material": "amorphous Nb₀.₉Er₀.₁O₁.₇₅N₀.₄₄ on 4H-SiC", "family": "amorphous insulators on GaN and silicon carbide", "design": {"channel": "4H-SiC", "host": "Nb", "guest": "Er", "share": 0.1, "nitrogen": 0.2}, "what": "one periodic stack of amorphous Nb₀.₉Er₀.₁O₁.₇₅N₀.₄₄ and 4H-SiC(0001), with two interfaces", "formula": "Er3Nb27C120H24N16O60Si120", "method": "Quenched from the melt with the learned potential PET-MAD, and partly relaxed in r²SCAN (our DFT code) with the channel's inner planes held. The barriers use this stack's line-up, HSE06 edges for the channel, and dielectric-dependent PBE0 edges for the vibrating glass. The channel is two mirrored halves, whose backs are capped with hydrogen and face each other across a gap.", "check_against_measurements": {"summary": "Barriers for holes were compared with 18 photoemission values from three groups, mostly of simple oxides on GaN. A change of insulator within one group's values was 0.63 eV off, against 1.03 eV for predicting no change, but among the metal oxides alone it was hardly better than predicting no change. Barriers for electrons failed the same check (1.6 eV off, no better than no change), and oxynitrides, the interface's own dipole and the other properties are unchecked.", "properties": {"barrier for holes": {"bar": "missed, with an error in a change of 0.63 eV, where 0.5 was allowed and predicting no change gives 1.03", "least_change_taken_as_resolved": "0.65 eV"}}, "failed": {"barrier for electrons": "an error in a change of 1.63 eV, against a bar of 0.50 and 1.60 for predicting no change"}}, "known_limit": "Against 12 measured cases on GaN and SiC, ten of this method's conduction edges were within about 0.8 eV, as often high as low. MgO's was about 3 eV too low, and that of an oxide of Al and Ti 1.5 eV too high. So a change in the barrier for electrons between insulators was no better than predicting none. Where our DFT code holds a lanthanide's 4f shell in the core, it uses pslibrary's PAW files with an added f projector. That projector was set by agreement with VASP, so a repeat in VASP isn't wholly independent.", "caveats": ["The learned potential treated Er as Y. DFT has Er with its 4f shell in the core, so the edges leave out any 4f levels.", "By our own rule, a cell is partly crystallised if its cations' strongest Bragg peak is over half a perfect crystal's. Glassy ones have 0.15 to 0.4 of it, and some lie between.", "The hybrid's gaps of these glasses can miss those of real films by about 2 eV either way. Silica's is 9.9 eV against a measured 8.9 (Afanas'ev and Stesmans, 2000), and MgO's barriers on GaN are 2.3 eV for holes and 0.1 for electrons, against a measured 1.2 and 2.8 (Supardan and colleagues, 2019)."], "quench_ps": 13.8, "partly_crystallised": false, "strongest_bragg_peak_of_the_cations": 0.281, "barriers_ev": {"electrons": -0.819, "holes": 1.495}, "r2scan_gap_at_one_k_point_ev": 1.468, "largest_force_left_ev_angstrom": 0.087, "structure_from_learned_potential": {"lattice_angstrom": [[9.228, 5.328, 0.0], [-9.228, 5.328, 0.0], [0.0, 0.0, 49.469]], "sites_fractional": [["Si", 0.0004, 0.5041, 0.5545], ["Si", 0.1621, 0.8336, 0.5545], ["Si", 0.0007, 0.0033, 0.5543], ["Si", 0.1643, 0.3345, 0.5548], ["Si", 0.332, 0.6661, 0.5541], ["Si", 0.3321, 0.17, 0.5536], ["Si", 0.4993, 0.5029, 0.5532], ["Si", 0.6668, 0.8348, 0.5541], ["Si", 0.4996, 0.9983, 0.555], ["Si", 0.6662, 0.3337, 0.5523], ["Si", 0.8307, 0.6671, 0.5528], ["Si", 0.8324, 0.1698, 0.5548], ["C", 0.1672, 0.6696, 0.5416], ["C", 0.3322, 0.0007, 0.5427], ["C", 0.1657, 0.1689, 0.5412], ["C", 0.3311, 0.4999, 0.5412], ["C", 0.4992, 0.8328, 0.5416], ["C", 0.4993, 0.3351, 0.5406], ["C", 0.6658, 0.6687, 0.5408], ["C", 0.8331, 0.0019, 0.542], ["C", 0.6641, 0.1655, 0.5413], ["C", 0.8331, 0.5012, 0.5409], ["C", 0.9977, 0.8352, 0.5411], ["C", 0.9997, 0.3364, 0.5416], ["Si", 0.1668, 0.667, 0.5033], ["Si", 0.3332, 0.9999, 0.5037], ["Si", 0.1663, 0.1672, 0.5031], ["Si", 0.3326, 0.4997, 0.5031], ["Si", 0.4998, 0.8332, 0.5033], ["Si", 0.4996, 0.3336, 0.5028], ["Si", 0.6664, 0.6672, 0.5028], ["Si", 0.8334, 0.0003, 0.5035], ["Si", 0.6661, 0.166, 0.5032], ["Si", 0.8336, 0.5001, 0.5029], ["Si", 0.9997, 0.8339, 0.5031], ["Si", 0.0001, 0.334, 0.5035], ["C", 0.1667, 0.5, 0.4905], ["C", 0.3333, 0.8333, 0.4905], ["C", 0.1667, 1.0, 0.4905], ["C", 0.3333, 0.3333, 0.4905], ["C", 0.5, 0.6667, 0.4905], ["C", 0.5, 0.1667, 0.4905], ["C", 0.6667, 0.5, 0.4905], ["C", 0.8333, 0.8333, 0.4905], ["C", 0.6667, 1.0, 0.4905], ["C", 0.8333, 0.3333, 0.4905], ["C", 0.0, 0.6667, 0.4905], ["C", 0.0, 0.1667, 0.4905], ["Si", 0.1667, 0.5, 0.4522], ["Si", 0.3333, 0.8333, 0.4522], ["Si", 0.1667, 1.0, 0.4522], ["Si", 0.3333, 0.3333, 0.4522], ["Si", 0.5, 0.6667, 0.4522], ["Si", 0.5, 0.1667, 0.4522], ["Si", 0.6667, 0.5, 0.4522], ["Si", 0.8333, 0.8333, 0.4522], ["Si", 0.6667, 1.0, 0.4522], ["Si", 0.8333, 0.3333, 0.4522], ["Si", 0.0, 0.6667, 0.4522], ["Si", 0.0, 0.1667, 0.4522], ["C", 0.1667, 0.6667, 0.4394], ["C", 0.3333, 0.0, 0.4394], ["C", 0.1667, 0.1667, 0.4394], ["C", 0.3333, 0.5, 0.4394], ["C", 0.5, 0.8333, 0.4394], ["C", 0.5, 0.3333, 0.4394], ["C", 0.6667, 0.6667, 0.4394], ["C", 0.8333, 0.0, 0.4394], ["C", 0.6667, 0.1667, 0.4394], ["C", 0.8333, 0.5, 0.4394], ["C", 0.0, 0.8333, 0.4394], ["C", 0.0, 0.3333, 0.4394], ["Si", 0.1667, 0.6667, 0.4013], ["Si", 0.3333, 0.0, 0.4013], ["Si", 0.1667, 0.1667, 0.4013], ["Si", 0.3333, 0.5, 0.4013], ["Si", 0.5, 0.8333, 0.4013], ["Si", 0.5, 0.3333, 0.4013], ["Si", 0.6667, 0.6667, 0.4013], ["Si", 0.8333, 0.0, 0.4013], ["Si", 0.6667, 0.1667, 0.4013], ["Si", 0.8333, 0.5, 0.4013], ["Si", 0.0, 0.8333, 0.4013], ["Si", 0.0, 0.3333, 0.4013], ["C", 1.0, 0.5, 0.3887], ["C", 0.1667, 0.8333, 0.3887], ["C", 0.0, 0.0, 0.3887], ["C", 0.1667, 0.3333, 0.3887], ["C", 0.3333, 0.6667, 0.3887], ["C", 0.3333, 0.1667, 0.3887], ["C", 0.5, 0.5, 0.3887], ["C", 0.6667, 0.8333, 0.3887], ["C", 0.5, 1.0, 0.3887], ["C", 0.6667, 0.3333, 0.3887], ["C", 0.8333, 0.6667, 0.3887], ["C", 0.8333, 0.1667, 0.3887], ["Si", 1.0, 0.5, 0.3504], ["Si", 0.1667, 0.8333, 0.3504], ["Si", 0.0, 0.0, 0.3504], ["Si", 0.1667, 0.3333, 0.3504], ["Si", 0.3333, 0.6667, 0.3504], ["Si", 0.3333, 0.1667, 0.3504], ["Si", 0.5, 0.5, 0.3504], ["Si", 0.6667, 0.8333, 0.3504], ["Si", 0.5, 1.0, 0.3504], ["Si", 0.6667, 0.3333, 0.3504], ["Si", 0.8333, 0.6667, 0.3504], ["Si", 0.8333, 0.1667, 0.3504], ["C", 0.1667, 0.6667, 0.3376], ["C", 0.3333, 0.0, 0.3376], ["C", 0.1667, 0.1667, 0.3376], ["C", 0.3333, 0.5, 0.3376], ["C", 0.5, 0.8333, 0.3376], ["C", 0.5, 0.3333, 0.3376], ["C", 0.6667, 0.6667, 0.3376], ["C", 0.8333, 0.0, 0.3376], ["C", 0.6667, 0.1667, 0.3376], ["C", 0.8333, 0.5, 0.3376], ["C", 0.0, 0.8333, 0.3376], ["C", 0.0, 0.3333, 0.3376], ["H", 0.1667, 0.6667, 0.316], ["H", 0.3333, 0.0, 0.316], ["H", 0.1667, 0.1667, 0.316], ["H", 0.3333, 0.5, 0.316], ["H", 0.5, 0.8333, 0.316], ["H", 0.5, 0.3333, 0.316], ["H", 0.6667, 0.6667, 0.316], ["H", 0.8333, 0.0, 0.316], ["H", 0.6667, 0.1667, 0.316], ["H", 0.8333, 0.5, 0.316], ["H", 0.0, 0.8333, 0.316], ["H", 0.0, 0.3333, 0.316], ["Si", 0.002, 0.5028, 0.9996], ["Si", 0.1678, 0.8354, 0.0006], ["Si", 0.9978, 0.9998, 0.0004], ["Si", 0.1602, 0.3298, 0.0006], ["Si", 0.3301, 0.665, 1.0], ["Si", 0.3304, 0.17, 0.9995], ["Si", 0.4982, 0.4978, 0.999], ["Si", 0.6663, 0.8341, 0.9992], ["Si", 0.4997, 0.9994, 0.9992], ["Si", 0.6668, 0.3375, 0.9998], ["Si", 0.8324, 0.6669, 0.9996], ["Si", 0.8308, 0.1664, 0.0004], ["C", 0.1667, 0.6686, 0.0131], ["C", 0.3346, 0.0032, 0.0118], ["C", 0.1638, 0.1657, 0.0133], ["C", 0.3314, 0.4978, 0.012], ["C", 0.499, 0.8325, 0.0121], ["C", 0.4989, 0.3338, 0.0127], ["C", 0.6647, 0.6663, 0.0119], ["C", 0.8306, 0.9998, 0.013], ["C", 0.6647, 0.168, 0.0119], ["C", 0.8348, 0.5023, 0.0124], ["C", 0.9991, 0.8329, 0.0125], ["C", 0.9966, 0.3337, 0.0129], ["Si", 0.1666, 0.667, 0.051], ["Si", 0.3339, 0.0009, 0.0505], ["Si", 0.1662, 0.1665, 0.051], ["Si", 0.3333, 0.4996, 0.0505], ["Si", 0.5, 0.8332, 0.0505], ["Si", 0.4997, 0.3335, 0.0507], ["Si", 0.6661, 0.6665, 0.0505], ["Si", 0.8328, 0.9999, 0.0509], ["Si", 0.6661, 0.1669, 0.0505], ["Si", 0.8338, 0.5006, 0.0506], ["Si", 0.9997, 0.8329, 0.0508], ["Si", 0.9993, 0.3334, 0.0509], ["C", 0.1667, 0.5, 0.0635], ["C", 0.3333, 0.8333, 0.0635], ["C", 0.1667, 1.0, 0.0635], ["C", 0.3333, 0.3333, 0.0635], ["C", 0.5, 0.6667, 0.0635], ["C", 0.5, 0.1667, 0.0635], ["C", 0.6667, 0.5, 0.0635], ["C", 0.8333, 0.8333, 0.0635], ["C", 0.6667, 1.0, 0.0635], ["C", 0.8333, 0.3333, 0.0635], ["C", 0.0, 0.6667, 0.0635], ["C", 0.0, 0.1667, 0.0635], ["Si", 0.1667, 0.5, 0.1018], ["Si", 0.3333, 0.8333, 0.1018], ["Si", 0.1667, 1.0, 0.1018], ["Si", 0.3333, 0.3333, 0.1018], ["Si", 0.5, 0.6667, 0.1018], ["Si", 0.5, 0.1667, 0.1018], ["Si", 0.6667, 0.5, 0.1018], ["Si", 0.8333, 0.8333, 0.1018], ["Si", 0.6667, 1.0, 0.1018], ["Si", 0.8333, 0.3333, 0.1018], ["Si", 0.0, 0.6667, 0.1018], ["Si", 0.0, 0.1667, 0.1018], ["C", 0.1667, 0.6667, 0.1145], ["C", 0.3333, 0.0, 0.1145], ["C", 0.1667, 0.1667, 0.1145], ["C", 0.3333, 0.5, 0.1145], ["C", 0.5, 0.8333, 0.1145], ["C", 0.5, 0.3333, 0.1145], ["C", 0.6667, 0.6667, 0.1145], ["C", 0.8333, 0.0, 0.1145], ["C", 0.6667, 0.1667, 0.1145], ["C", 0.8333, 0.5, 0.1145], ["C", 0.0, 0.8333, 0.1145], ["C", 0.0, 0.3333, 0.1145], ["Si", 0.1667, 0.6667, 0.1527], ["Si", 0.3333, 0.0, 0.1527], ["Si", 0.1667, 0.1667, 0.1527], ["Si", 0.3333, 0.5, 0.1527], ["Si", 0.5, 0.8333, 0.1527], ["Si", 0.5, 0.3333, 0.1527], ["Si", 0.6667, 0.6667, 0.1527], ["Si", 0.8333, 0.0, 0.1527], ["Si", 0.6667, 0.1667, 0.1527], ["Si", 0.8333, 0.5, 0.1527], ["Si", 0.0, 0.8333, 0.1527], ["Si", 0.0, 0.3333, 0.1527], ["C", 1.0, 0.5, 0.1653], ["C", 0.1667, 0.8333, 0.1653], ["C", 0.0, 0.0, 0.1653], ["C", 0.1667, 0.3333, 0.1653], ["C", 0.3333, 0.6667, 0.1653], ["C", 0.3333, 0.1667, 0.1653], ["C", 0.5, 0.5, 0.1653], ["C", 0.6667, 0.8333, 0.1653], ["C", 0.5, 1.0, 0.1653], ["C", 0.6667, 0.3333, 0.1653], ["C", 0.8333, 0.6667, 0.1653], ["C", 0.8333, 0.1667, 0.1653], ["Si", 1.0, 0.5, 0.2036], ["Si", 0.1667, 0.8333, 0.2036], ["Si", 0.0, 0.0, 0.2036], ["Si", 0.1667, 0.3333, 0.2036], ["Si", 0.3333, 0.6667, 0.2036], ["Si", 0.3333, 0.1667, 0.2036], ["Si", 0.5, 0.5, 0.2036], ["Si", 0.6667, 0.8333, 0.2036], ["Si", 0.5, 1.0, 0.2036], ["Si", 0.6667, 0.3333, 0.2036], ["Si", 0.8333, 0.6667, 0.2036], ["Si", 0.8333, 0.1667, 0.2036], ["C", 0.1667, 0.6667, 0.2163], ["C", 0.3333, 0.0, 0.2163], ["C", 0.1667, 0.1667, 0.2163], ["C", 0.3333, 0.5, 0.2163], ["C", 0.5, 0.8333, 0.2163], ["C", 0.5, 0.3333, 0.2163], ["C", 0.6667, 0.6667, 0.2163], ["C", 0.8333, 0.0, 0.2163], ["C", 0.6667, 0.1667, 0.2163], ["C", 0.8333, 0.5, 0.2163], ["C", 0.0, 0.8333, 0.2163], ["C", 0.0, 0.3333, 0.2163], ["H", 0.1667, 0.6667, 0.238], ["H", 0.3333, 0.0, 0.238], ["H", 0.1667, 0.1667, 0.238], ["H", 0.3333, 0.5, 0.238], ["H", 0.5, 0.8333, 0.238], ["H", 0.5, 0.3333, 0.238], ["H", 0.6667, 0.6667, 0.238], ["H", 0.8333, 0.0, 0.238], ["H", 0.6667, 0.1667, 0.238], ["H", 0.8333, 0.5, 0.238], ["H", 0.0, 0.8333, 0.238], ["H", 0.0, 0.3333, 0.238], ["N", 0.7988, 0.9042, 0.684], ["O", 0.0047, 0.3543, 0.923], ["Nb", 0.539, 0.1112, 0.704], ["Nb", 0.987, 0.6663, 0.6099], ["O", 0.7075, 0.0853, 0.6988], ["Nb", 0.4407, 0.2981, 0.8371], ["O", 0.3197, 0.1847, 0.9668], ["O", 0.014, 0.8514, 0.9192], ["N", 0.5341, 0.6656, 0.6938], ["O", 0.5488, 0.1616, 0.7389], ["O", 0.5025, 0.2132, 0.8674], ["O", 0.3605, 0.3451, 0.6828], ["O", 0.2053, 0.6613, 0.6859], ["N", 0.9992, 0.5246, 0.5891], ["Nb", 0.3111, 0.5035, 0.6136], ["O", 0.0204, 0.5132, 0.9668], ["O", 0.6637, 0.8258, 0.5876], ["N", 0.5053, 0.6866, 0.6296], ["O", 0.1743, 0.4814, 0.6391], ["O", 0.4744, 0.7422, 0.7439], ["Nb", 0.5473, 0.4992, 0.6976], ["Nb", 0.1705, 0.5457, 0.9395], ["O", 0.4706, 0.3373, 0.9217], ["Nb", 0.8329, 0.0848, 0.6659], ["Nb", 0.8612, 0.849, 0.9406], ["O", 0.3539, 0.0404, 0.915], ["N", 0.3435, 0.0403, 0.6864], ["O", 0.8061, 0.5069, 0.7564], ["Nb", 0.3656, 0.1905, 0.6633], ["N", 0.7597, 0.5941, 0.6849], ["Nb", 0.6595, 0.4886, 0.9395], ["N", 0.9785, 0.9846, 0.9661], ["O", 0.0008, 0.1961, 0.7037], ["O", 0.5069, 0.989, 0.966], ["O", 0.8262, 0.6668, 0.5863], ["Nb", 0.799, 0.433, 0.6744], ["Nb", 0.9146, 0.1329, 0.7379], ["O", 0.3311, 0.6546, 0.5875], ["O", 0.3309, 0.3354, 0.6288], ["O", 0.8523, 0.7662, 0.6334], ["Nb", 0.6557, 0.6691, 0.6136], ["O", 0.7127, 0.3945, 0.913], ["Nb", 0.2149, 0.25, 0.7831], ["Nb", 0.9785, 0.1918, 0.9403], ["O", 0.3908, 0.8754, 0.6433], ["N", 0.693, 0.0164, 0.6385], ["Nb", 0.1311, 0.1565, 0.6153], ["O", 0.3371, 0.2213, 0.7634], ["Nb", 0.2347, 0.8251, 0.6707], ["O", 0.2348, 0.4643, 0.7226], ["O", 0.8192, 0.9942, 0.9238], ["O", 0.7081, 0.6598, 0.9223], ["Nb", 0.6135, 0.9533, 0.9379], ["Nb", 0.5402, 0.2082, 0.904], ["Nb", 0.1921, 0.8678, 0.9297], ["O", 0.8204, 0.6661, 0.966], ["Nb", 0.2977, 0.3169, 0.9405], ["N", 0.0001, 0.1593, 0.6394], ["Nb", 0.5279, 0.8852, 0.6195], ["O", 0.5021, 0.9816, 0.588], ["O", 0.1763, 0.8459, 0.9674], ["O", 0.4974, 0.485, 0.9654], ["O", 0.139, 0.6132, 0.7559], ["O", 0.6375, 0.1097, 0.9126], ["O", 0.0177, 0.0198, 0.5875], ["N", 0.5991, 0.2959, 0.6837], ["N", 0.1657, 0.339, 0.5902], ["O", 0.5393, 0.4716, 0.7337], ["O", 0.8684, 0.4959, 0.6374], ["Er", 0.1181, 0.4208, 0.6835], ["O", 0.8789, 0.2829, 0.7511], ["O", 0.6731, 0.3614, 0.9672], ["O", 0.4676, 0.4604, 0.8483], ["O", 0.6718, 0.8404, 0.9656], ["O", 0.6191, 0.4934, 0.6322], ["O", 0.8841, 0.2991, 0.6639], ["O", 0.829, 0.1599, 0.967], ["O", 0.8317, 0.1787, 0.5869], ["O", 0.314, 0.6549, 0.9672], ["O", 0.5594, 0.3347, 0.8076], ["O", 0.4542, 0.8898, 0.7008], ["O", 0.1382, 0.1819, 0.9212], ["Nb", 0.5132, 0.3346, 0.608], ["Nb", 0.5989, 0.8455, 0.7107], ["N", 0.9334, 0.4747, 0.7043], ["O", 0.199, 0.0667, 0.642], ["O", 0.7546, 0.9442, 0.7385], ["N", 0.5059, 0.5091, 0.5881], ["Nb", 0.8777, 0.7881, 0.6722], ["Er", 0.9381, 0.3317, 0.6181], ["Er", 0.5754, 0.3425, 0.7639], ["O", 0.4909, 0.1983, 0.6343], ["O", 0.3365, 0.1871, 0.5868], ["O", 0.2996, 0.4822, 0.9251], ["N", 0.0373, 0.139, 0.7654], ["Nb", 0.9443, 0.4789, 0.742], ["O", 0.1335, 0.8205, 0.5871], ["O", 0.6572, 0.3348, 0.5857], ["O", 0.0617, 0.8369, 0.6844], ["Nb", 0.2973, 0.5801, 0.7513], ["O", 0.4886, 0.8113, 0.9195], ["O", 0.2479, 0.2052, 0.8193], ["N", 0.1785, 0.6976, 0.9181], ["N", 0.143, 0.3157, 0.9659], ["O", 0.2874, 0.4575, 0.78], ["O", 0.1156, 0.7461, 0.6394]]}, "structure_after_r2scan": {"lattice_angstrom": [[9.228, 5.328, 0.0], [-9.228, 5.328, 0.0], [0.0, 0.0, 49.469]], "sites_fractional": [["Si", 0.0013, 0.5021, 0.5542], ["Si", 0.1637, 0.831, 0.5548], ["Si", 0.0031, 0.0017, 0.5538], ["Si", 0.1661, 0.3329, 0.5547], ["Si", 0.334, 0.6648, 0.554], ["Si", 0.3344, 0.1681, 0.5536], ["Si", 0.5014, 0.501, 0.5533], ["Si", 0.6686, 0.8334, 0.5541], ["Si", 0.5022, 0.9969, 0.555], ["Si", 0.6673, 0.3319, 0.552], ["Si", 0.8324, 0.6646, 0.5521], ["Si", 0.834, 0.1689, 0.5552], ["C", 0.169, 0.6681, 0.5417], ["C", 0.3335, 0.9986, 0.5431], ["C", 0.168, 0.1677, 0.5411], ["C", 0.3331, 0.4988, 0.5413], ["C", 0.501, 0.8315, 0.5416], ["C", 0.5005, 0.3336, 0.5406], ["C", 0.6675, 0.6675, 0.5409], ["C", 0.8347, 0.001, 0.5423], ["C", 0.6658, 0.1642, 0.5414], ["C", 0.8341, 0.4991, 0.5406], ["C", 0.9999, 0.8334, 0.5412], ["C", 0.001, 0.3348, 0.5417], ["Si", 0.1671, 0.6669, 0.5033], ["Si", 0.3333, 0.9994, 0.5037], ["Si", 0.1668, 0.1672, 0.5031], ["Si", 0.3329, 0.4994, 0.5031], ["Si", 0.5001, 0.8329, 0.5033], ["Si", 0.4996, 0.3333, 0.5027], ["Si", 0.6666, 0.6669, 0.5028], ["Si", 0.8335, 0.0002, 0.5036], ["Si", 0.6664, 0.1658, 0.5032], ["Si", 0.8337, 0.4996, 0.5027], ["Si", 0.0001, 0.8336, 0.503], ["Si", 0.0003, 0.3337, 0.5035], ["C", 0.1667, 0.5, 0.4905], ["C", 0.3333, 0.8333, 0.4905], ["C", 0.1667, 1.0, 0.4905], ["C", 0.3333, 0.3333, 0.4905], ["C", 0.5, 0.6667, 0.4905], ["C", 0.5, 0.1667, 0.4905], ["C", 0.6667, 0.5, 0.4905], ["C", 0.8333, 0.8333, 0.4905], ["C", 0.6667, 1.0, 0.4905], ["C", 0.8333, 0.3333, 0.4905], ["C", 0.0, 0.6667, 0.4905], ["C", 0.0, 0.1667, 0.4905], ["Si", 0.1667, 0.5, 0.4522], ["Si", 0.3333, 0.8333, 0.4522], ["Si", 0.1667, 1.0, 0.4522], ["Si", 0.3333, 0.3333, 0.4522], ["Si", 0.5, 0.6667, 0.4522], ["Si", 0.5, 0.1667, 0.4522], ["Si", 0.6667, 0.5, 0.4522], ["Si", 0.8333, 0.8333, 0.4522], ["Si", 0.6667, 1.0, 0.4522], ["Si", 0.8333, 0.3333, 0.4522], ["Si", 0.0, 0.6667, 0.4522], ["Si", 0.0, 0.1667, 0.4522], ["C", 0.1667, 0.6667, 0.4394], ["C", 0.3333, 0.0, 0.4394], ["C", 0.1667, 0.1667, 0.4394], ["C", 0.3333, 0.5, 0.4394], ["C", 0.5, 0.8333, 0.4394], ["C", 0.5, 0.3333, 0.4394], ["C", 0.6667, 0.6667, 0.4394], ["C", 0.8333, 0.0, 0.4394], ["C", 0.6667, 0.1667, 0.4394], ["C", 0.8333, 0.5, 0.4394], ["C", 0.0, 0.8333, 0.4394], ["C", 0.0, 0.3333, 0.4394], ["Si", 0.1667, 0.6667, 0.4013], ["Si", 0.3333, 0.0, 0.4013], ["Si", 0.1667, 0.1667, 0.4013], ["Si", 0.3333, 0.5, 0.4013], ["Si", 0.5, 0.8333, 0.4013], ["Si", 0.5, 0.3333, 0.4013], ["Si", 0.6667, 0.6667, 0.4013], ["Si", 0.8333, 0.0, 0.4013], ["Si", 0.6667, 0.1667, 0.4013], ["Si", 0.8333, 0.5, 0.4013], ["Si", 0.0, 0.8333, 0.4013], ["Si", 0.0, 0.3333, 0.4013], ["C", 1.0, 0.5, 0.3887], ["C", 0.1667, 0.8333, 0.3887], ["C", 0.0, 0.0, 0.3887], ["C", 0.1667, 0.3333, 0.3887], ["C", 0.3333, 0.6667, 0.3887], ["C", 0.3333, 0.1667, 0.3887], ["C", 0.5, 0.5, 0.3887], ["C", 0.6667, 0.8333, 0.3887], ["C", 0.5, 1.0, 0.3887], ["C", 0.6667, 0.3333, 0.3887], ["C", 0.8333, 0.6667, 0.3887], ["C", 0.8333, 0.1667, 0.3887], ["Si", 1.0, 0.5, 0.3504], ["Si", 0.1667, 0.8333, 0.3504], ["Si", 0.0, 0.0, 0.3504], ["Si", 0.1667, 0.3333, 0.3504], ["Si", 0.3333, 0.6667, 0.3504], ["Si", 0.3333, 0.1667, 0.3504], ["Si", 0.5, 0.5, 0.3504], ["Si", 0.6667, 0.8333, 0.3504], ["Si", 0.5, 1.0, 0.3504], ["Si", 0.6667, 0.3333, 0.3504], ["Si", 0.8333, 0.6667, 0.3504], ["Si", 0.8333, 0.1667, 0.3504], ["C", 0.1667, 0.6667, 0.3376], ["C", 0.3333, 0.0, 0.3376], ["C", 0.1667, 0.1667, 0.3376], ["C", 0.3333, 0.5, 0.3376], ["C", 0.5, 0.8333, 0.3376], ["C", 0.5, 0.3333, 0.3376], ["C", 0.6667, 0.6667, 0.3376], ["C", 0.8333, 0.0, 0.3376], ["C", 0.6667, 0.1667, 0.3376], ["C", 0.8333, 0.5, 0.3376], ["C", 0.0, 0.8333, 0.3376], ["C", 0.0, 0.3333, 0.3376], ["H", 0.1667, 0.6667, 0.316], ["H", 0.3333, 0.0, 0.316], ["H", 0.1667, 0.1667, 0.316], ["H", 0.3333, 0.5, 0.316], ["H", 0.5, 0.8333, 0.316], ["H", 0.5, 0.3333, 0.316], ["H", 0.6667, 0.6667, 0.316], ["H", 0.8333, 0.0, 0.316], ["H", 0.6667, 0.1667, 0.316], ["H", 0.8333, 0.5, 0.316], ["H", 0.0, 0.8333, 0.316], ["H", 0.0, 0.3333, 0.316], ["Si", 0.0022, 0.5019, 0.9997], ["Si", 0.1678, 0.835, 0.0005], ["Si", 0.9978, 0.9991, 0.0007], ["Si", 0.1609, 0.3291, 0.0009], ["Si", 0.3304, 0.6644, 0.0002], ["Si", 0.3309, 0.1691, 0.9999], ["Si", 0.4983, 0.497, 0.9992], ["Si", 0.6665, 0.8336, 0.9995], ["Si", 0.4998, 0.9988, 0.9995], ["Si", 0.6669, 0.3367, 1.0], ["Si", 0.8326, 0.6661, 0.9999], ["Si", 0.8315, 0.1662, 0.0006], ["C", 0.1669, 0.6683, 0.013], ["C", 0.3346, 0.0024, 0.0119], ["C", 0.1641, 0.1649, 0.0134], ["C", 0.3318, 0.4976, 0.0121], ["C", 0.499, 0.8318, 0.0121], ["C", 0.4992, 0.3332, 0.0129], ["C", 0.665, 0.6658, 0.0119], ["C", 0.831, 0.9995, 0.0132], ["C", 0.6651, 0.1675, 0.012], ["C", 0.8351, 0.5015, 0.0124], ["C", 0.9993, 0.832, 0.0125], ["C", 0.9972, 0.3333, 0.013], ["Si", 0.1665, 0.6669, 0.0509], ["Si", 0.3339, 0.0007, 0.0505], ["Si", 0.1661, 0.1663, 0.0511], ["Si", 0.3333, 0.4993, 0.0506], ["Si", 0.4999, 0.8329, 0.0506], ["Si", 0.4997, 0.3333, 0.0508], ["Si", 0.666, 0.6663, 0.0505], ["Si", 0.8328, 0.9998, 0.051], ["Si", 0.6662, 0.1668, 0.0506], ["Si", 0.834, 0.5004, 0.0507], ["Si", 0.9997, 0.8327, 0.0508], ["Si", 0.9993, 0.3332, 0.051], ["C", 0.1667, 0.5, 0.0635], ["C", 0.3333, 0.8333, 0.0635], ["C", 0.1667, 1.0, 0.0635], ["C", 0.3333, 0.3333, 0.0635], ["C", 0.5, 0.6667, 0.0635], ["C", 0.5, 0.1667, 0.0635], ["C", 0.6667, 0.5, 0.0635], ["C", 0.8333, 0.8333, 0.0635], ["C", 0.6667, 1.0, 0.0635], ["C", 0.8333, 0.3333, 0.0635], ["C", 0.0, 0.6667, 0.0635], ["C", 0.0, 0.1667, 0.0635], ["Si", 0.1667, 0.5, 0.1018], ["Si", 0.3333, 0.8333, 0.1018], ["Si", 0.1667, 1.0, 0.1018], ["Si", 0.3333, 0.3333, 0.1018], ["Si", 0.5, 0.6667, 0.1018], ["Si", 0.5, 0.1667, 0.1018], ["Si", 0.6667, 0.5, 0.1018], ["Si", 0.8333, 0.8333, 0.1018], ["Si", 0.6667, 1.0, 0.1018], ["Si", 0.8333, 0.3333, 0.1018], ["Si", 0.0, 0.6667, 0.1018], ["Si", 0.0, 0.1667, 0.1018], ["C", 0.1667, 0.6667, 0.1145], ["C", 0.3333, 0.0, 0.1145], ["C", 0.1667, 0.1667, 0.1145], ["C", 0.3333, 0.5, 0.1145], ["C", 0.5, 0.8333, 0.1145], ["C", 0.5, 0.3333, 0.1145], ["C", 0.6667, 0.6667, 0.1145], ["C", 0.8333, 0.0, 0.1145], ["C", 0.6667, 0.1667, 0.1145], ["C", 0.8333, 0.5, 0.1145], ["C", 0.0, 0.8333, 0.1145], ["C", 0.0, 0.3333, 0.1145], ["Si", 0.1667, 0.6667, 0.1527], ["Si", 0.3333, 0.0, 0.1527], ["Si", 0.1667, 0.1667, 0.1527], ["Si", 0.3333, 0.5, 0.1527], ["Si", 0.5, 0.8333, 0.1527], ["Si", 0.5, 0.3333, 0.1527], ["Si", 0.6667, 0.6667, 0.1527], ["Si", 0.8333, 0.0, 0.1527], ["Si", 0.6667, 0.1667, 0.1527], ["Si", 0.8333, 0.5, 0.1527], ["Si", 0.0, 0.8333, 0.1527], ["Si", 0.0, 0.3333, 0.1527], ["C", 1.0, 0.5, 0.1653], ["C", 0.1667, 0.8333, 0.1653], ["C", 0.0, 0.0, 0.1653], ["C", 0.1667, 0.3333, 0.1653], ["C", 0.3333, 0.6667, 0.1653], ["C", 0.3333, 0.1667, 0.1653], ["C", 0.5, 0.5, 0.1653], ["C", 0.6667, 0.8333, 0.1653], ["C", 0.5, 1.0, 0.1653], ["C", 0.6667, 0.3333, 0.1653], ["C", 0.8333, 0.6667, 0.1653], ["C", 0.8333, 0.1667, 0.1653], ["Si", 1.0, 0.5, 0.2036], ["Si", 0.1667, 0.8333, 0.2036], ["Si", 0.0, 0.0, 0.2036], ["Si", 0.1667, 0.3333, 0.2036], ["Si", 0.3333, 0.6667, 0.2036], ["Si", 0.3333, 0.1667, 0.2036], ["Si", 0.5, 0.5, 0.2036], ["Si", 0.6667, 0.8333, 0.2036], ["Si", 0.5, 1.0, 0.2036], ["Si", 0.6667, 0.3333, 0.2036], ["Si", 0.8333, 0.6667, 0.2036], ["Si", 0.8333, 0.1667, 0.2036], ["C", 0.1667, 0.6667, 0.2163], ["C", 0.3333, 0.0, 0.2163], ["C", 0.1667, 0.1667, 0.2163], ["C", 0.3333, 0.5, 0.2163], ["C", 0.5, 0.8333, 0.2163], ["C", 0.5, 0.3333, 0.2163], ["C", 0.6667, 0.6667, 0.2163], ["C", 0.8333, 0.0, 0.2163], ["C", 0.6667, 0.1667, 0.2163], ["C", 0.8333, 0.5, 0.2163], ["C", 0.0, 0.8333, 0.2163], ["C", 0.0, 0.3333, 0.2163], ["H", 0.1667, 0.6667, 0.238], ["H", 0.3333, 0.0, 0.238], ["H", 0.1667, 0.1667, 0.238], ["H", 0.3333, 0.5, 0.238], ["H", 0.5, 0.8333, 0.238], ["H", 0.5, 0.3333, 0.238], ["H", 0.6667, 0.6667, 0.238], ["H", 0.8333, 0.0, 0.238], ["H", 0.6667, 0.1667, 0.238], ["H", 0.8333, 0.5, 0.238], ["H", 0.0, 0.8333, 0.238], ["H", 0.0, 0.3333, 0.238], ["N", 0.8373, 0.8972, 0.6797], ["O", 0.0075, 0.3514, 0.9227], ["Nb", 0.5682, 0.099, 0.703], ["Nb", 0.9853, 0.6615, 0.6095], ["O", 0.7405, 0.0781, 0.6988], ["Nb", 0.467, 0.2852, 0.8341], ["O", 0.32, 0.184, 0.9672], ["O", 0.0145, 0.8512, 0.9192], ["N", 0.5686, 0.6527, 0.6933], ["O", 0.5744, 0.1374, 0.7384], ["O", 0.515, 0.2107, 0.8671], ["O", 0.3917, 0.3351, 0.6832], ["O", 0.2283, 0.6533, 0.6842], ["N", 0.9999, 0.5214, 0.5889], ["Nb", 0.3234, 0.5029, 0.6131], ["O", 0.0204, 0.5107, 0.9669], ["O", 0.6654, 0.8221, 0.5878], ["N", 0.5102, 0.6798, 0.6302], ["O", 0.1843, 0.4764, 0.6387], ["O", 0.5009, 0.7295, 0.7428], ["Nb", 0.5813, 0.4852, 0.6973], ["Nb", 0.1721, 0.542, 0.9402], ["O", 0.471, 0.3317, 0.9222], ["Nb", 0.8489, 0.0714, 0.6642], ["Nb", 0.8623, 0.8486, 0.9409], ["O", 0.358, 0.0392, 0.9147], ["N", 0.3713, 0.0291, 0.6857], ["O", 0.8331, 0.4851, 0.7566], ["Nb", 0.3734, 0.1734, 0.6635], ["N", 0.7954, 0.5928, 0.6833], ["Nb", 0.662, 0.4894, 0.9401], ["N", 0.9792, 0.984, 0.9662], ["O", 0.029, 0.1877, 0.7002], ["O", 0.5066, 0.9878, 0.9663], ["O", 0.8287, 0.6591, 0.5857], ["Nb", 0.8256, 0.425, 0.6741], ["Nb", 0.943, 0.1174, 0.7341], ["O", 0.3361, 0.6535, 0.5876], ["O", 0.3382, 0.3332, 0.6287], ["O", 0.8579, 0.7566, 0.6314], ["Nb", 0.6636, 0.6684, 0.6138], ["O", 0.7144, 0.399, 0.9131], ["Nb", 0.2462, 0.2303, 0.7798], ["Nb", 0.9814, 0.1912, 0.9404], ["O", 0.3778, 0.8576, 0.6401], ["N", 0.6877, 0.999, 0.6401], ["Nb", 0.1425, 0.1538, 0.6139], ["O", 0.3698, 0.2034, 0.7603], ["Nb", 0.2448, 0.8154, 0.6709], ["O", 0.2594, 0.4557, 0.7202], ["O", 0.8225, 0.995, 0.9241], ["O", 0.7048, 0.6601, 0.9232], ["Nb", 0.6176, 0.9559, 0.9388], ["Nb", 0.5437, 0.2078, 0.9043], ["Nb", 0.1933, 0.8684, 0.9297], ["O", 0.8225, 0.6663, 0.9662], ["Nb", 0.3009, 0.3169, 0.9411], ["N", 0.0073, 0.1519, 0.6368], ["Nb", 0.5301, 0.878, 0.6184], ["O", 0.5094, 0.9823, 0.588], ["O", 0.1755, 0.847, 0.9673], ["O", 0.4961, 0.4835, 0.9655], ["O", 0.1665, 0.5932, 0.7564], ["O", 0.6459, 0.1179, 0.9144], ["O", 0.0242, 0.0157, 0.587], ["N", 0.6307, 0.2908, 0.6852], ["N", 0.1688, 0.3356, 0.5902], ["O", 0.576, 0.4592, 0.7332], ["O", 0.8812, 0.4845, 0.6365], ["Er", 0.1335, 0.4133, 0.6823], ["O", 0.9103, 0.2662, 0.7492], ["O", 0.6718, 0.3591, 0.9673], ["O", 0.4994, 0.4547, 0.8416], ["O", 0.6727, 0.8397, 0.9659], ["O", 0.6279, 0.4913, 0.6324], ["O", 0.9048, 0.2913, 0.6625], ["O", 0.8319, 0.1607, 0.9672], ["O", 0.8349, 0.1793, 0.5874], ["O", 0.3157, 0.6535, 0.9673], ["O", 0.5854, 0.3076, 0.8052], ["O", 0.4865, 0.879, 0.6992], ["O", 0.1411, 0.1812, 0.9217], ["Nb", 0.5193, 0.3347, 0.6084], ["Nb", 0.6249, 0.8291, 0.7103], ["N", 0.9639, 0.4643, 0.7038], ["O", 0.2023, 0.0617, 0.6438], ["O", 0.7881, 0.9256, 0.7357], ["N", 0.5086, 0.5053, 0.5885], ["Nb", 0.9236, 0.7834, 0.67], ["Er", 0.9566, 0.3329, 0.6171], ["Er", 0.6052, 0.3211, 0.7624], ["O", 0.5003, 0.1962, 0.6346], ["O", 0.3411, 0.1846, 0.587], ["O", 0.3028, 0.4813, 0.9252], ["N", 0.0702, 0.1257, 0.7607], ["Nb", 0.9733, 0.4631, 0.7416], ["O", 0.1355, 0.815, 0.588], ["O", 0.6579, 0.3327, 0.5854], ["O", 0.0913, 0.8336, 0.6908], ["Nb", 0.325, 0.5647, 0.7497], ["O", 0.4966, 0.8167, 0.9195], ["O", 0.2753, 0.1897, 0.8162], ["N", 0.1798, 0.6962, 0.9195], ["N", 0.1452, 0.3179, 0.9661], ["O", 0.3192, 0.4367, 0.7768], ["O", 0.0889, 0.75, 0.644]]}, "definitions": "The barrier for holes is the channel's valence edge less the insulator's, and that for electrons is the insulator's conduction edge less the channel's. By our own rule, the glass's valence edge passes over one filled level for every 20 anions, which in oxides usually puts it 0.2 to 0.7 eV under the highest, and with nitrogen can put it further. Its conduction edge passes over up to as many empty levels that are spread over fewer than ten atoms.", "run_times": ["r²SCAN and HSE06 on the channel's crystal in our DFT code (8 atoms): 8 s on 16 vCPUs (Intel Xeon).", "melt, quench and vibrations of the glass with PET-MAD, 6 runs (102 atoms): 1,256 to 2,113 s each on 4 vCPUs (AMD EPYC).", "r²SCAN relaxation of the glass in our DFT code, 6 runs (102 atoms): 345 to 819 s each on 16 vCPUs (Intel Xeon).", "levels of the glass in our DFT code, once with HSE06 and twice with dielectric-dependent PBE0, 6 runs (102 atoms): 449 to 739 s each on 16 vCPUs (Intel Xeon).", "melt and quench of the insulator on the channel with PET-MAD, 10 runs (274 atoms): 526 to 1,353 s each on 16 vCPUs (AMD EPYC, Intel Xeon).", "r²SCAN relaxation of the stack in our DFT code, 10 runs (370 atoms): 293 to 1,108 s each on 16 vCPUs (Intel Xeon)."]}